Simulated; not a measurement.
{"formula": "GeSe", "space_group": "Pnma", "property": "a dopant's or impurity's charge states, levels and formation energy", "of": {"defect": "Mg on Ge's site"}, "series": ["Guests on Ge's site in GeSe (Pnma)", "Mg on Ge's site in different crystals"], "results": {"r²SCAN+rVV10": {"method": {"name": "r²SCAN+rVV10 supercell at one k-point, searched from several starting structures in PBEsol, corrected for its size, and set against HSE06's band edges, with the energies of the states that are stable or nearly so from a larger supercell of 96 atoms at four k-points", "program": "VASP 6.6.1 for the supercells and the alignment of the band edges, and our DFT code for the host's permittivities, gap in HSE06 and competing phases, with our own scripts for the search, the relaxations and the size correction", "known_error": "As it's run here, against 16 measured levels of s and p elements on a site (12 in Si or Ge), this method was 0.09 eV off on average, or 7% of the gap (34% at worst), where guessing mid-gap is 31% off. That passed our mark. It gave no value for 2 more. The tests of the method as it's run here weren't blind: the calculation, and our rules for which values count, were refined after results on those cases had been seen, though nothing was fitted to them. Formation energies were checked only for 8 interstitial 3d metals in Si, and were 0.43 eV (16%) from measured ones on average, and mostly too low.", "formation_energies": "They are VASP's, all shifted by under 0.01 eV, which is our DFT code's difference from it on single points at a charge of 0, each with its own elements. That is because VASP's PAW files here are lighter."}, "values": {"host_band_gap_in_HSE06_eV": 1.36, "stable_charges": [0, -2], "further_charges_may_be_stable": true, "transition_levels": [{"charges": "0/-2", "above_valence_band_eV": 1.34, "below_conduction_band_eV": 0.01}], "formation_energy_with_fermi_level_at_valence_band_top_eV": {"0": 0.96, "-2": 3.65}, "formation_energy_with_fermi_level_in_mid_gap_eV": 0.96, "growth_for_these_energies": {"favours_the_defect": "most", "chemical_potentials_from_elements_at_0_K_eV": {"Ge": 0.0}, "in_equilibrium_with": ["the phases into which the crystal would decompose, in its place", "elemental Ge", "solid GeSe₂ from the Materials Project", "solid Mg₂GeSe₄ from the Materials Project"]}}, "bader_charges": {"method": "Bader's partition of r²SCAN+rVV10's density in our DFT code, on VASP's structures and spins, in units of e. They are usually much smaller than formal charges.", "by_the_cell's_charge": {"0": {"guest": 1.65, "atom_that_it_replaces": 0.69, "nearest_neighbours": [{"element": "Se", "count": 4, "mean_charge": -0.88, "in_the_perfect_crystal": -0.69}]}, "−2": {"guest": 1.6, "atom_that_it_replaces": 0.69, "nearest_neighbours": [{"element": "Ge", "count": 2, "mean_charge": 0.23, "in_the_perfect_crystal": 0.69}, {"element": "Se", "count": 4, "mean_charge": -0.88, "in_the_perfect_crystal": -0.69}]}}}, "second_code": {"method": "Our DFT code repeated the stable states in r²SCAN+rVV10 as single points on VASP's structures and spins, with its own PAW files and its own energies of the elements. It then searched each for a lower electronic state, with the spin free and the atoms held. The structures, the band edges, any change in a larger supercell and any hydrogen-like estimate are taken from the first calculation, so those aren't checked.", "levels_above_valence_band": {"(0/−2)": {"VASP_eV": 1.34, "dft_eV": 1.37, "difference_as_percent_of_the_gap": 2.0}}, "formation_energy_from_the_elements_in_mid_gap": {"VASP_eV": -1.62, "dft_eV": -1.61, "difference_as_percent": 0.3}, "search_by_charge": {"0": "It found no state more than 0.05 eV lower.", "−2": "It found no state more than 0.05 eV lower."}}}, "HSE06": {"method": {"name": "HSE06 supercell at one k-point, with the atoms relaxed from where r²SCAN+rVV10 left them after a search in PBEsol, and corrected for its size, with r²SCAN+rVV10's changes of energy in a larger supercell of 96 atoms at four k-points", "program": "Our DFT code, after the semilocal runs in VASP 6.6.1, with our own scripts for the search, the relaxations and the size correction", "known_error": "As it's run here, against 18 measured levels of s and p elements on a site (13 in Si or Ge), this method was 0.08 eV off on average, or 9% of the gap (36% at worst), and mostly too high, where guessing mid-gap is 32% off. That passed our mark. The tests of the method as it's run here weren't blind: the calculation, and our rules for which values count, were refined after results on those cases had been seen, though nothing was fitted to them."}, "values": {"host_band_gap_eV": 1.37, "stable_charges": [0], "transition_levels": []}}, "DD-RSH-CAM": {"method": {"name": "DD-RSH-CAM supercell at one k-point, with the atoms relaxed from where r²SCAN+rVV10 left them after a search in PBEsol, and corrected for its size, with r²SCAN+rVV10's changes of energy in a larger supercell of 96 atoms at four k-points", "program": "Our DFT code, after the semilocal runs in VASP 6.6.1, with our own scripts for the search, the relaxations and the size correction", "known_error": "As it's run here, against 16 measured levels of s and p elements on a site (13 in Si or Ge), this method was 0.10 eV off on average, or 10% of the gap (42% at worst), and mostly too high, where guessing mid-gap is 31% off. That passed our mark. It gave no value for 2 more. The tests of the method as it's run here weren't blind: the calculation, and our rules for which values count, were refined after results on those cases had been seen, though nothing was fitted to them."}, "values": {"host_band_gap_eV": 1.31, "stable_charges": [0], "transition_levels": []}}}, "formation_energy_from_the_elements_in_mid_gap": {"about": "The guest comes from its element at 0 K, and any atom that it replaces returns to its own, so no compound limits their chemical potentials. The Fermi level is in the middle of HSE06's gap, and each method has its own lowest charge there. The elements have r²SCAN's structures and magnetic orders in each method, but for weak moments and moves worth under 0.05 eV, and any change that r²SCAN found in a larger supercell is added in each. Unless it's noted otherwise, the r²SCAN and rev-vdW-DF2 values are VASP's, shifted by our DFT code's difference from it on single points in r²SCAN. The HSE06 value comes from the same code and supercells as its levels, with no dispersion forces. The rev-vdW-DF2 value comes from single points in VASP on r²SCAN's structures and spins, at each charge within 0.5 eV of the lowest in r²SCAN. HSE06's and rev-vdW-DF2's formation energies haven't been checked against measurements.", "r²SCAN+rVV10": {"program": "VASP, shifted towards our DFT code", "charge": 0, "energy_eV": -1.61}, "HSE06": {"program": "our DFT code", "charge": 0, "energy_eV": -1.57, "by_charge_with_fermi_level_at_valence_band_top_eV": {"0": -1.57}}, "rev-vdW-DF2": {"program": "VASP, shifted towards our DFT code", "charge": 0, "energy_eV": -1.21}, "agreement": {"on_the_sign": "they agree", "spread_eV": 0.4, "spread_as_percent_of_the_mean_size": 27}}, "explaining_quantities": {"about": "These are for the first supercell, and the charges that came out stable, except those whose energy is only an estimate. Each functional relaxes from the last one's structure, and stops once it's predicted to gain under 8 meV more (16 in r²SCAN, after its first step), so distances may be a few hundredths of an Å off its own minimum, or still the last one's. One k-point can split bonds that should be equal, by as much as 6% for a soft centre in a narrow gap, and so a splitting of that size doesn't show a real distortion. A guest's move off its site may be false too. Orbitals are Kohn–Sham ones at the supercell's one k-point, which misses the band edges, and count from that functional's own valence-band top with no correction for the cell's charge, so they aren't transition levels. The nearest atoms needn't all be bonded.", "host_band_edges_on_r²SCAN+rVV10's_structure_with_the_mean_potentials_aligned": {"r²SCAN+rVV10": {"valence_band_top_eV": 0.0, "conduction_band_bottom_eV": 1.02}, "HSE06": {"valence_band_top_eV": -0.15, "conduction_band_bottom_eV": 1.21}}, "host_static_permittivity_in_r²SCAN_principal_values": [16.9, 17.6, 22.3], "r²SCAN+rVV10": {"moments_and_shares": "within VASP's atomic spheres", "nearest_atoms_of_the_replaced_atom_Å": {"Se": [2.54, 2.55, 2.56]}, "by_charge": {"0": {"nearest_atoms_Å": {"Se": [2.66, 3.0]}, "guest_off_its_site_Å": 0.47, "largest_move_of_a_host_atom_Å": 0.34, "the_cell's_moment_μB": 0, "highest_filled_orbital": {"eV": -0.14, "percent_on_the_guest": 0}, "lowest_empty_orbital": {"eV": 1.32, "percent_on_the_guest": 5}}, "-2": {"nearest_atoms_Å": {"Se": [2.61, 2.69, 3.07], "Ge": [2.81, 2.81]}, "guest_off_its_site_Å": 0.52, "largest_move_of_a_host_atom_Å": 0.57, "the_cell's_moment_μB": 0, "highest_filled_orbital": {"eV": 0.47, "percent_on_the_guest": 4}, "lowest_empty_orbital": {"eV": 1.35, "percent_on_the_guest": 0}}}}, "HSE06": {"moments_and_shares": "Hirshfeld's and Voronoi's, in our DFT code", "nearest_atoms_of_the_replaced_atom_Å": {"Se": [2.53, 2.55, 2.56]}, "by_charge": {"0": {"nearest_atoms_Å": {"Se": [2.59, 2.67, 3.0]}, "guest_off_its_site_Å": 0.47, "largest_move_of_a_host_atom_Å": 0.33, "the_cell's_moment_μB": 0, "highest_filled_orbital": {"eV": -0.15, "percent_on_the_guest": 1}, "lowest_empty_orbital": {"eV": 1.69, "percent_on_the_guest": 10}}}}, "DD-RSH-CAM": {"moments_and_shares": "Hirshfeld's and Voronoi's, in our DFT code", "nearest_atoms_of_the_replaced_atom_Å": {"Se": [2.54, 2.55, 2.56]}, "by_charge": {"0": {"nearest_atoms_Å": {"Se": [2.59, 2.67, 2.99]}, "guest_off_its_site_Å": 0.47, "largest_move_of_a_host_atom_Å": 0.33, "the_cell's_moment_μB": 0, "highest_filled_orbital": {"eV": -0.14, "percent_on_the_guest": 1}, "lowest_empty_orbital": {"eV": 1.64, "percent_on_the_guest": 10}}}}}, "structure": {"host": {"relaxed_in": "r²SCAN+rVV10", "relaxed_by": "our DFT code", "cell": {"a": 10.967, "b": 3.797, "c": 4.549}, "sites": [["Ge", "4c", 0.1245, 0.25, 0.1161], ["Se", "4c", 0.3517, 0.25, 0.9891]], "starting_structure": "a measured one from the Crystallography Open Database"}, "defect_in_r²SCAN+rVV10": {"supercell_vectors_Å": [[0.0, -3.797, -9.098], [0.0, -11.391, 0.0], [-10.967, 0.0, -4.549]], "the_16_nearest_atoms_from_the_guest_by_charge_Å": {"0": [["Se", 0.62, 2.01, 1.49], ["Se", 0.61, -2.03, 1.47], ["Se", 2.51, -0.02, -0.88], ["Se", -2.55, -0.07, 1.57], ["Ge", -2.33, 1.77, -1.36], ["Ge", -2.28, -1.9, -1.39], ["Se", 0.7, 1.89, -3.15], ["Se", 0.7, -1.93, -3.2], ["Ge", 0.39, 3.81, -0.24], ["Ge", 0.35, -3.86, -0.24], ["Se", -2.73, -0.06, -3.09], ["Ge", 3.1, -1.89, 1.95], ["Ge", 3.1, 1.91, 1.97], ["Ge", 0.38, -0.05, 4.25], ["Ge", -2.17, -2.0, 3.22], ["Ge", -2.27, 1.86, 3.25]], "-2": [["Se", 0.73, 1.99, 1.5], ["Se", 0.72, -2.01, 1.49], ["Se", 2.54, -0.01, -0.9], ["Ge", -1.8, -1.64, -1.39], ["Ge", -1.91, 1.49, -1.43], ["Se", -2.52, -0.16, 1.74], ["Ge", 0.35, 3.81, -0.2], ["Se", 0.74, 1.89, -3.26], ["Se", 0.7, -1.9, -3.26], ["Ge", 0.29, -3.84, -0.2], ["Se", -2.51, -0.11, -3.22], ["Ge", 0.42, -0.02, 4.17], ["Ge", 3.21, -1.9, 1.95], ["Ge", 3.21, 1.91, 1.98], ["Ge", -2.3, 1.78, 3.3], ["Ge", 3.14, -1.84, -2.51]]}}}, "notes": {"on all the methods": ["Charges from +2 to −2 were calculated, in a supercell of 48 atoms whose images lie 9.9 Å apart. There, at one mean-value k-point, away from Γ, VASP relaxed 32 defect structures with PBEsol, and then, with r²SCAN+rVV10, the best at each charge that the defect held. A relaxation stops, often at its first step in the second functional, once it is predicted to gain under 4 meV more in the first or 8 meV in the second (16 after its first step), and that gain is counted. One that runs out of steps may have up to 50 meV left. The size correction (after Kumagai and Oba) uses a static permittivity of 17 to 22 by axis. Of the structures in PBEsol, 8 began from random distortions, at charges of 0 and −2. Where PBEsol left other forms near the best there, the lowest few were relaxed in r²SCAN+rVV10 too. Last, two in PBEsol began from the best structure of a nearby charge. That stage found no clearly lower state that is counted. Since the first supercell's size can decide between close structures, three more of them, at a charge of 0, were relaxed in r²SCAN+rVV10 in a larger one too. No clearly lower state came of that.", "An electron that might trap itself beside it wasn't sought.", "Only the nearest neighbours are listed, so longer bonds may be left out.", "Every value leaves out spin–orbit coupling, which in r²SCAN+rVV10 narrows the host's gap by 0.02 eV (2%).", "The host was relaxed with its symmetry kept. On a coarser k-mesh that both codes took, VASP's gap with the supercell's PAW files differs from our DFT code's in HSE06 by −0.004 eV (−0.3%), and in DD-RSH-CAM by +0.037 eV (+2.8%).", "DD-RSH-CAM's share of exact exchange comes from the electronic permittivity in r²SCAN, and wasn't made self-consistent. Fitted to the screening in the random-phase approximation on r²SCAN's bands, its inverse range is 1.23 Å⁻¹.", "The search can still miss a lower structure. In 91 settled defects of a random sample, twelve further random starting structures at each charge that they held lowered the least energy at some Fermi level by over 0.1 eV in 11, in r²SCAN's first supercell. The median of those falls was 0.4 eV (17% of the gap), and the largest 1.9 eV. Counting unstable charges too, 27 of 424 states fell by over 0.1 eV. This record's values include no such further random structures.", "To scale any error here, 0.1 eV is 7.4% of this crystal's gap in HSE06. The tests and other runs of ours that the methods' notes cite mostly used earlier builds of the programs."], "on r²SCAN+rVV10": ["Aligned by the mean electrostatic potential, HSE06's valence-band top lies 0.15 eV below r²SCAN+rVV10's, and its conduction-band bottom 0.19 eV above r²SCAN+rVV10's, whose gap is 1.02 eV with the supercell's settings. Unless it is said below, a deep level stays put while those edges move, so its depth changes by that edge's shift.", "With r²SCAN+rVV10, VASP also relaxed the states that are stable or nearly so in a larger supercell, of 96 atoms whose images lie 14.2 Å apart, and corrected them likewise. That changed their energies by +0.09 eV at 0 and +0.29 eV at −2. In that cell they and the perfect crystal were last relaxed with four k-points in place of one, which by itself changed their energies by up to 0.02 eV. The results include those changes, while the structures are the first cell's. Any other charge takes the change of the nearest one that was repeated. Counting from the valence-band top, the first cell alone gave (0/−2) at 1.25 eV.", "The level (0/−2) takes more than one electron at once, and there the charge −1 lies at most 0.01 eV higher (which is what a free electron adds to the charge of 0), so the size of any negative U isn't known.", "At a charge of −2, it has 4 Se at 2.60 to 3.07 Å and 2 Ge at 2.81 Å, where Ge had 3 Se at 2.56 Å, and lies 0.5 Å off the site.", "These energies put the crystal 12 meV per atom above its competing phases of other formulas, which is within the functional's error, so it is taken as level with them, which narrows the chemical potentials' range or fixes them.", "That near the conduction-band bottom, and at so high a charge, (0/−2) may not lie in the gap at all, given the error of the correction for the cell's size.", "The level (0/−2) lies inside r²SCAN's own conduction band, and would leave the gap if it moved with that edge to HSE06's.", "The chemical potentials rest on energies at 0 K in r²SCAN+rVV10, by our DFT code, of the elements, the host and any competing phases, each relaxed within its symmetry and searched for lower magnetic states in small cells. Those phases were picked from lists of known and predicted crystals by earlier calculations and learned potentials' estimates, so one may have been missed. Unmeasured cells that seem to be only the host with a little of the guest weren't counted.", "This Mg has its usual valence at a charge of 0, so at −2 the last electrons may be trapped on the host's atoms beside it."], "on HSE06": ["Our DFT code then relaxed the perfect cell and two of the defect's structures in HSE06, on the same lattice but without dispersion forces. The perfect cell's atoms moved by up to 0.02 Å, which gained 0.01 eV, and the defect's structures were given the same moves beforehand. The valence-band top and the gap of 1.37 eV are HSE06's by our DFT code for the crystal's own cell, whose atoms were relaxed likewise, but on a k-mesh and with its symmetry kept. That widened the gap by 0.01 eV.", "At each structure's end our DFT code searched for a lower electronic state, with the net spin free. The atoms were held in that search, so it can miss a state that is lower only once they have moved. For the states that count it found none more than 0.03 eV lower.", "With r²SCAN+rVV10, VASP also relaxed the states that are stable or nearly so in a larger supercell, of 96 atoms whose images lie 14.2 Å apart, and corrected them likewise. That changed their energies by +0.09 eV at 0 and +0.29 eV at −2. In that cell they and the perfect crystal were last relaxed with four k-points in place of one, which by itself changed their energies by up to 0.02 eV. HSE06 wasn't run in that cell, and its energies at those charges are given the same changes. Any other charge takes the change of the nearest one that was repeated.", "The defect is neutral at every Fermi level, with no level found in the gap. No positive state was found to be stable in the gap. No negative state was found to be stable in the gap (though the crossing (0/−2) lies only 0.05 eV inside the conduction band).", "Counting from the valence-band top, the study from r²SCAN+rVV10's energies, in HSE06's gap of 1.36 eV on r²SCAN's structure, has (0/−2) at 1.34 eV.", "At a charge of −2 it can rearrange, but the best such structure that was found misses being stable by 0.10 eV where it comes nearest: it has 4 Se at 2.60 to 3.06 Å and 2 Ge at 2.85 Å, where Ge had 3 Se at 2.55 Å, and lies 0.5 Å off the site.", "The defect's own relaxation in HSE06 gained 0.01 eV at 0 and 0.04 eV at −2."], "on DD-RSH-CAM": ["Our DFT code then relaxed the perfect cell and two of the defect's structures in DD-RSH-CAM, on the same lattice but without dispersion forces. The perfect cell's atoms moved by up to 0.02 Å, which gained 0.01 eV, and the defect's structures were given the same moves beforehand. The valence-band top and the gap of 1.31 eV are DD-RSH-CAM's by our DFT code for the crystal's own cell, whose atoms were relaxed likewise, but on a k-mesh and with its symmetry kept. That hardly changed the gap. DD-RSH-CAM's share of exact exchange falls from 100% at short range to 8% at long range, which is the inverse of the crystal's electronic permittivity, and is half way between at 0.4 Å.", "At each structure's end our DFT code searched for a lower electronic state, with the net spin free. The atoms were held in that search, so it can miss a state that is lower only once they have moved. For the states that count it found none more than 0.03 eV lower.", "With r²SCAN+rVV10, VASP also relaxed the states that are stable or nearly so in a larger supercell, of 96 atoms whose images lie 14.2 Å apart, and corrected them likewise. That changed their energies by +0.09 eV at 0 and +0.29 eV at −2. In that cell they and the perfect crystal were last relaxed with four k-points in place of one, which by itself changed their energies by up to 0.02 eV. DD-RSH-CAM wasn't run in that cell, and its energies at those charges are given the same changes. Any other charge takes the change of the nearest one that was repeated.", "The defect is neutral at every Fermi level, with no level found in the gap. No positive state was found to be stable in the gap. No negative state was found to be stable in the gap (though the crossing (0/−2) lies only 0.08 eV inside the conduction band).", "Counting from the valence-band top, the study from r²SCAN+rVV10's energies, in HSE06's gap of 1.4 eV, has (0/−2) at 1.34 eV. That puts (0/−2) 0.01 eV below HSE06's conduction-band bottom.", "At a charge of −2 it can rearrange, but the best such structure that was found misses being stable by 0.16 eV where it comes nearest: it has 4 Se at 2.61 to 3.06 Å and 2 Ge at 2.85 Å, where Ge had 3 Se at 2.56 Å, and lies 0.5 Å off the site.", "The defect's own relaxation in DD-RSH-CAM gained 0.01 eV at 0 and 0.03 eV at −2."]}, "run_times": ["HSE06 single point, with a search for lower states, in our DFT code (48 atoms): 418 s on 8 vCPUs (Intel Xeon).", "HSE06 relaxation, with a search for lower states, in our DFT code, 3 runs (48 atoms): 200 to 370 s each on 8 vCPUs (Intel Xeon).", "HSE06 band edges of the host in our DFT code (8 atoms): 8 s on 16 vCPUs (AMD EPYC).", "HSE06 relaxation of the host's own cell in our DFT code (8 atoms): 38 s on 8 vCPUs (Intel Xeon).", "HSE06 band edges of the host in our DFT code (8 atoms): 20 s on 8 vCPUs (AMD EPYC).", "DD-RSH-CAM single point, with a search for lower states, in our DFT code (48 atoms): 544 s on 8 vCPUs (Intel Xeon).", "DD-RSH-CAM relaxation, with a search for lower states, in our DFT code, 3 runs (48 atoms): 152 to 294 s each on 8 vCPUs (AMD EPYC, Intel Xeon).", "DD-RSH-CAM band edges of the host in our DFT code (8 atoms): 10 s on 16 vCPUs (AMD EPYC).", "DD-RSH-CAM relaxation of the host's own cell in our DFT code (8 atoms): 96 s on 8 vCPUs (Intel Xeon).", "DD-RSH-CAM band edges of the host in our DFT code (8 atoms): 53 s on 8 vCPUs (Intel Xeon).", "HSE06 single point of a reference in our DFT code, 2 runs (2 atoms): 16 to 17 s each on 8 vCPUs (AMD EPYC).", "r²SCAN+rVV10 single point, with a search for lower states, in our DFT code, 3 runs (48 atoms): 37 to 79 s each on 8 vCPUs (AMD EPYC, Intel Xeon).", "r²SCAN+rVV10 single point of a reference in our DFT code, 2 runs (2 atoms): 3 to 5 s each on 8 vCPUs (AMD EPYC, Intel Xeon)."]}